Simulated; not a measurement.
{"formula": "C5H5Cs", "space_group": "Pnma", "property": "infrared spectrum", "method": {"name": "r²SCAN+rVV10, from the harmonic vibrations at Γ and the Born charges, with the response to a field in r²SCAN", "program": "dft", "known_error": "In our tests of r²SCAN on 200 measured infrared and Raman lines of 41 crystals, half of the frequencies were within 1.6% and nine in ten within 7%, soft ones worst, but no intensity was compared with a measurement."}, "notes": ["By symmetry, the optical modes are 18Ag + 15B1g + 18B2g + 15B3g, seen in Raman spectra alone; 17B1u + 14B2u + 17B3u, seen in infrared spectra alone; and 15Au, seen in neither.", "Only a few kinds of bond are examined in naming a mode's motion, so it may also stretch others.", "The lines are at their harmonic, transverse frequencies. Stability away from Γ wasn't calculated. Intensities are areas, averaged over directions and for a mole of the formula as it's written. A relative one has the largest as 100, and is null where symmetry forbids the line. Brackets give the direction of the field that is absorbed. Only the main shares of the kinetic energy are given.", "Harmonic stretches of bonds to H lie several per cent above the real ones.", "The remaining notes are on the crystal's structure and ground state.", "The gap in r²SCAN+rVV10 is typically 20 to 30% too narrow, by our tests."], "values": {"infrared_active_lines": 48, "strongest_line_cm-1": 668, "its_intensity_km_per_mol": 416, "total_intensity_km_per_mol": 924, "highest_polar_longitudinal_frequency_cm-1": 3215, "lines": [{"frequency_cm-1": 30, "symmetry": "Ag", "relative_intensity": null, "raman_active": true, "kinetic_energy": "Cs 75%, C 23%"}, {"frequency_cm-1": 31, "symmetry": "B3g", "relative_intensity": null, "raman_active": true, "kinetic_energy": "Cs 87%"}, {"frequency_cm-1": 37, "symmetry": "Au", "relative_intensity": null, "raman_active": false, "kinetic_energy": "Cs 84%"}, {"frequency_cm-1": 41, "symmetry": "B2g", "relative_intensity": null, "raman_active": true, "kinetic_energy": "Cs 88%"}, {"frequency_cm-1": 47, "symmetry": "B3u (∥ a)", "relative_intensity": 0, "raman_active": false, "kinetic_energy": "Cs 80%, C 18%"}, {"frequency_cm-1": 55, "symmetry": "Ag", "relative_intensity": null, "raman_active": true, "kinetic_energy": "Cs 97%"}, {"frequency_cm-1": 61, "symmetry": "B1g", "relative_intensity": null, "raman_active": true, "kinetic_energy": "Cs 99%"}, {"frequency_cm-1": 79, "symmetry": "B3u (∥ a)", "relative_intensity": 0, "raman_active": false, "kinetic_energy": "C 74%, Cs 20%", "motion": "shifts C₅H₅ groups"}, {"frequency_cm-1": 84, "symmetry": "B1u (∥ c)", "relative_intensity": 2, "raman_active": false, "kinetic_energy": "Cs 51%, C 45%"}, {"frequency_cm-1": 87, "symmetry": "Ag", "relative_intensity": null, "raman_active": true, "kinetic_energy": "C 91%", "motion": "shifts C₅H₅ groups"}, {"frequency_cm-1": 93, "symmetry": "B2g", "relative_intensity": null, "raman_active": true, "kinetic_energy": "C 87%", "motion": "shifts C₅H₅ groups"}, {"frequency_cm-1": 94, "symmetry": "B2g", "relative_intensity": null, "raman_active": true, "kinetic_energy": "Cs 98%"}, {"frequency_cm-1": 94, "symmetry": "Au", "relative_intensity": null, "raman_active": false, "kinetic_energy": "C 81%", "motion": "shifts C₅H₅ groups"}, {"frequency_cm-1": 96, "symmetry": "B2u (∥ b)", "relative_intensity": 7, "raman_active": false, "kinetic_energy": "C 63%, Cs 31%", "motion": "shifts C₅H₅ groups"}, {"frequency_cm-1": 96, "symmetry": "B1u (∥ c)", "relative_intensity": 2, "raman_active": false, "kinetic_energy": "Cs 75%, C 23%"}, {"frequency_cm-1": 100, "symmetry": "B3g", "relative_intensity": null, "raman_active": true, "kinetic_energy": "C 87%", "motion": "shifts C₅H₅ groups"}, {"frequency_cm-1": 106, "symmetry": "B1g", "relative_intensity": null, "raman_active": true, "kinetic_energy": "C 92%", "motion": "shifts C₅H₅ groups"}, {"frequency_cm-1": 141, "symmetry": "B2u (∥ b)", "relative_intensity": 0, "raman_active": false, "kinetic_energy": "C 78%, H 21%", "motion": "turns C₅H₅ groups"}, {"frequency_cm-1": 142, "symmetry": "Au", "relative_intensity": null, "raman_active": false, "kinetic_energy": "C 78%, H 21%", "motion": "turns C₅H₅ groups"}, {"frequency_cm-1": 143, "symmetry": "B2g", "relative_intensity": null, "raman_active": true, "kinetic_energy": "C 82%", "motion": "shifts C₅H₅ groups"}, {"frequency_cm-1": 145, "symmetry": "B3u (∥ a)", "relative_intensity": 12, "raman_active": false, "kinetic_energy": "C 63%, Cs 29%", "motion": "shifts C₅H₅ groups"}, {"frequency_cm-1": 150, "symmetry": "B1u (∥ c)", "relative_intensity": 2, "raman_active": false, "kinetic_energy": "C 84%", "motion": "shifts C₅H₅ groups"}, {"frequency_cm-1": 152, "symmetry": "B3g", "relative_intensity": null, "raman_active": true, "kinetic_energy": "C 78%, H 22%", "motion": "turns C₅H₅ groups"}, {"frequency_cm-1": 153, "symmetry": "B1g", "relative_intensity": null, "raman_active": true, "kinetic_energy": "C 78%, H 22%", "motion": "turns C₅H₅ groups"}, {"frequency_cm-1": 154, "symmetry": "Ag", "relative_intensity": null, "raman_active": true, "kinetic_energy": "C 67%, Cs 24%", "motion": "shifts C₅H₅ groups"}, {"frequency_cm-1": 155, "symmetry": "B2u (∥ b)", "relative_intensity": 0, "raman_active": false, "kinetic_energy": "C 72%, H 28%", "motion": "turns C₅H₅ groups"}, {"frequency_cm-1": 165, "symmetry": "B3g", "relative_intensity": null, "raman_active": true, "kinetic_energy": "C 67%, H 25%", "motion": "turns C₅H₅ groups"}, {"frequency_cm-1": 174, "symmetry": "Au", "relative_intensity": null, "raman_active": false, "kinetic_energy": "C 71%, H 25%", "motion": "turns C₅H₅ groups"}, {"frequency_cm-1": 177, "symmetry": "B1g", "relative_intensity": null, "raman_active": true, "kinetic_energy": "C 74%, H 26%", "motion": "turns C₅H₅ groups"}, {"frequency_cm-1": 187, "symmetry": "B1u (∥ c)", "relative_intensity": 0, "raman_active": false, "kinetic_energy": "C 75%, H 24%", "motion": "turns C₅H₅ groups"}, {"frequency_cm-1": 195, "symmetry": "Ag", "relative_intensity": null, "raman_active": true, "kinetic_energy": "C 75%, H 22%", "motion": "turns C₅H₅ groups"}, {"frequency_cm-1": 198, "symmetry": "B3u (∥ a)", "relative_intensity": 1, "raman_active": false, "kinetic_energy": "C 75%, H 22%", "motion": "turns C₅H₅ groups"}, {"frequency_cm-1": 199, "symmetry": "B2g", "relative_intensity": null, "raman_active": true, "kinetic_energy": "C 77%, H 21%", "motion": "turns C₅H₅ groups"}, {"frequency_cm-1": 630, "symmetry": "Au", "relative_intensity": null, "raman_active": false, "kinetic_energy": "C 83%, H 17%", "motion": "bends C₅H₅ groups"}, {"frequency_cm-1": 631, "symmetry": "B1g", "relative_intensity": null, "raman_active": true, "kinetic_energy": "C 83%, H 17%", "motion": "bends C₅H₅ groups"}, {"frequency_cm-1": 632, "symmetry": "B2u (∥ b)", "relative_intensity": 0, "raman_active": false, "kinetic_energy": "C 84%, H 16%", "motion": "bends C₅H₅ groups"}, {"frequency_cm-1": 632, "symmetry": "Ag", "relative_intensity": null, "raman_active": true, "kinetic_energy": "C 81%, H 19%", "motion": "bends C₅H₅ groups"}, {"frequency_cm-1": 633, "symmetry": "B3g", "relative_intensity": null, "raman_active": true, "kinetic_energy": "C 84%, H 16%", "motion": "bends C₅H₅ groups"}, {"frequency_cm-1": 633, "symmetry": "B1u (∥ c)", "relative_intensity": 0, "raman_active": false, "kinetic_energy": "C 83%, H 17%", "motion": "bends C₅H₅ groups"}, {"frequency_cm-1": 634, "symmetry": "B3u (∥ a)", "relative_intensity": 2, "raman_active": false, "kinetic_energy": "C 83%, H 17%", "motion": "bends C₅H₅ groups"}, {"frequency_cm-1": 634, "symmetry": "B2g", "relative_intensity": null, "raman_active": true, "kinetic_energy": "C 83%, H 16%", "motion": "bends C₅H₅ groups"}, {"frequency_cm-1": 668, "symmetry": "B3u (∥ a)", "relative_intensity": 100, "raman_active": false, "kinetic_energy": "H 89%", "motion": "bends C₅H₅ groups"}, {"frequency_cm-1": 684, "symmetry": "B2u (∥ b)", "relative_intensity": 0, "raman_active": false, "kinetic_energy": "H 70%, C 30%", "motion": "bends C₅H₅ groups"}, {"frequency_cm-1": 689, "symmetry": "B1u (∥ c)", "relative_intensity": 1, "raman_active": false, "kinetic_energy": "H 76%, C 24%", "motion": "bends C₅H₅ groups"}, {"frequency_cm-1": 691, "symmetry": "Ag", "relative_intensity": null, "raman_active": true, "kinetic_energy": "H 75%, C 25%", "motion": "bends C₅H₅ groups"}, {"frequency_cm-1": 693, "symmetry": "B3g", "relative_intensity": null, "raman_active": true, "kinetic_energy": "H 72%, C 28%", "motion": "bends C₅H₅ groups"}, {"frequency_cm-1": 703, "symmetry": "B2g", "relative_intensity": null, "raman_active": true, "kinetic_energy": "H 78%, C 22%", "motion": "bends C₅H₅ groups"}, {"frequency_cm-1": 706, "symmetry": "Au", "relative_intensity": null, "raman_active": false, "kinetic_energy": "H 74%, C 26%", "motion": "bends C₅H₅ groups"}, {"frequency_cm-1": 710, "symmetry": "B2g", "relative_intensity": null, "raman_active": true, "kinetic_energy": "H 88%", "motion": "bends C₅H₅ groups"}, {"frequency_cm-1": 711, "symmetry": "Ag", "relative_intensity": null, "raman_active": true, "kinetic_energy": "H 91%", "motion": "bends C₅H₅ groups"}, {"frequency_cm-1": 712, "symmetry": "B3u (∥ a)", "relative_intensity": 4, "raman_active": false, "kinetic_energy": "H 77%, C 23%", "motion": "bends C₅H₅ groups"}, {"frequency_cm-1": 714, "symmetry": "B1g", "relative_intensity": null, "raman_active": true, "kinetic_energy": "H 74%, C 26%", "motion": "bends C₅H₅ groups"}, {"frequency_cm-1": 722, "symmetry": "B1u (∥ c)", "relative_intensity": 20, "raman_active": false, "kinetic_energy": "H 88%", "motion": "bends C₅H₅ groups"}, {"frequency_cm-1": 812, "symmetry": "B1g", "relative_intensity": null, "raman_active": true, "kinetic_energy": "H 83%, C 17%", "motion": "bends C₅H₅ groups"}, {"frequency_cm-1": 815, "symmetry": "Au", "relative_intensity": null, "raman_active": false, "kinetic_energy": "H 82%, C 18%", "motion": "bends C₅H₅ groups"}, {"frequency_cm-1": 823, "symmetry": "Ag", "relative_intensity": null, "raman_active": true, "kinetic_energy": "H 77%, C 23%", "motion": "bends C₅H₅ groups"}, {"frequency_cm-1": 825, "symmetry": "B1u (∥ c)", "relative_intensity": 0, "raman_active": false, "kinetic_energy": "H 70%, C 30%", "motion": "bends C₅H₅ groups"}, {"frequency_cm-1": 832, "symmetry": "B2g", "relative_intensity": null, "raman_active": true, "kinetic_energy": "H 77%, C 23%", "motion": "bends C₅H₅ groups"}, {"frequency_cm-1": 832, "symmetry": "B3u (∥ a)", "relative_intensity": 0, "raman_active": false, "kinetic_energy": "H 70%, C 30%", "motion": "bends C₅H₅ groups"}, {"frequency_cm-1": 832, "symmetry": "B3g", "relative_intensity": null, "raman_active": true, "kinetic_energy": "H 85%, C 15%", "motion": "bends C₅H₅ groups"}, {"frequency_cm-1": 838, "symmetry": "B2u (∥ b)", "relative_intensity": 2, "raman_active": false, "kinetic_energy": "H 85%", "motion": "bends C₅H₅ groups"}, {"frequency_cm-1": 854, "symmetry": "B1g", "relative_intensity": null, "raman_active": true, "kinetic_energy": "C 86%", "motion": "bends C₅H₅ groups"}, {"frequency_cm-1": 855, "symmetry": "B3g", "relative_intensity": null, "raman_active": true, "kinetic_energy": "C 85%", "motion": "bends C₅H₅ groups"}, {"frequency_cm-1": 856, "symmetry": "Au", "relative_intensity": null, "raman_active": false, "kinetic_energy": "C 86%", "motion": "bends C₅H₅ groups"}, {"frequency_cm-1": 857, "symmetry": "B2u (∥ b)", "relative_intensity": 0, "raman_active": false, "kinetic_energy": "C 86%", "motion": "bends C₅H₅ groups"}, {"frequency_cm-1": 857, "symmetry": "Ag", "relative_intensity": null, "raman_active": true, "kinetic_energy": "C 81%, H 19%", "motion": "bends C₅H₅ groups"}, {"frequency_cm-1": 857, "symmetry": "B2g", "relative_intensity": null, "raman_active": true, "kinetic_energy": "C 79%, H 21%", "motion": "bends C₅H₅ groups"}, {"frequency_cm-1": 862, "symmetry": "B1u (∥ c)", "relative_intensity": 0, "raman_active": false, "kinetic_energy": "C 72%, H 28%", "motion": "bends C₅H₅ groups"}, {"frequency_cm-1": 862, "symmetry": "B3u (∥ a)", "relative_intensity": 0, "raman_active": false, "kinetic_energy": "C 70%, H 30%", "motion": "bends C₅H₅ groups"}, {"frequency_cm-1": 1027, "symmetry": "B2u (∥ b)", "relative_intensity": 14, "raman_active": false, "kinetic_energy": "H 67%, C 33%", "motion": "bends C₅H₅ groups"}, {"frequency_cm-1": 1027, "symmetry": "Au", "relative_intensity": null, "raman_active": false, "kinetic_energy": "H 67%, C 33%", "motion": "bends C₅H₅ groups"}, {"frequency_cm-1": 1028, "symmetry": "B3g", "relative_intensity": null, "raman_active": true, "kinetic_energy": "H 67%, C 33%", "motion": "bends C₅H₅ groups"}, {"frequency_cm-1": 1028, "symmetry": "B1g", "relative_intensity": null, "raman_active": true, "kinetic_energy": "H 67%, C 33%", "motion": "bends C₅H₅ groups"}, {"frequency_cm-1": 1046, "symmetry": "B3u (∥ a)", "relative_intensity": 3, "raman_active": false, "kinetic_energy": "H 65%, C 35%", "motion": "bends C₅H₅ groups"}, {"frequency_cm-1": 1047, "symmetry": "B1u (∥ c)", "relative_intensity": 14, "raman_active": false, "kinetic_energy": "H 65%, C 35%", "motion": "bends C₅H₅ groups"}, {"frequency_cm-1": 1054, "symmetry": "Ag", "relative_intensity": null, "raman_active": true, "kinetic_energy": "H 65%, C 35%", "motion": "bends C₅H₅ groups"}, {"frequency_cm-1": 1055, "symmetry": "B2g", "relative_intensity": null, "raman_active": true, "kinetic_energy": "H 65%, C 35%", "motion": "bends C₅H₅ groups"}, {"frequency_cm-1": 1070, "symmetry": "Au", "relative_intensity": null, "raman_active": false, "kinetic_energy": "H 80%, C 20%", "motion": "bends C₅H₅ groups"}, {"frequency_cm-1": 1071, "symmetry": "B2u (∥ b)", "relative_intensity": 0, "raman_active": false, "kinetic_energy": "H 81%, C 19%", "motion": "bends C₅H₅ groups"}, {"frequency_cm-1": 1081, "symmetry": "B1g", "relative_intensity": null, "raman_active": true, "kinetic_energy": "H 79%, C 21%", "motion": "bends C₅H₅ groups"}, {"frequency_cm-1": 1082, "symmetry": "B3g", "relative_intensity": null, "raman_active": true, "kinetic_energy": "H 80%, C 20%", "motion": "bends C₅H₅ groups"}, {"frequency_cm-1": 1097, "symmetry": "B1u (∥ c)", "relative_intensity": 0, "raman_active": false, "kinetic_energy": "H 77%, C 23%", "motion": "bends C₅H₅ groups"}, {"frequency_cm-1": 1098, "symmetry": "Ag", "relative_intensity": null, "raman_active": true, "kinetic_energy": "H 78%, C 22%", "motion": "bends C₅H₅ groups"}, {"frequency_cm-1": 1100, "symmetry": "B2g", "relative_intensity": null, "raman_active": true, "kinetic_energy": "H 77%, C 23%", "motion": "bends C₅H₅ groups"}, {"frequency_cm-1": 1101, "symmetry": "B3u (∥ a)", "relative_intensity": 0, "raman_active": false, "kinetic_energy": "H 76%, C 24%", "motion": "bends C₅H₅ groups"}, {"frequency_cm-1": 1145, "symmetry": "B1u (∥ c)", "relative_intensity": 0, "raman_active": false, "kinetic_energy": "C 89%", "motion": "stretches C–C symmetrically"}, {"frequency_cm-1": 1146, "symmetry": "Ag", "relative_intensity": null, "raman_active": true, "kinetic_energy": "C 89%", "motion": "stretches C–C symmetrically"}, {"frequency_cm-1": 1146, "symmetry": "B2g", "relative_intensity": null, "raman_active": true, "kinetic_energy": "C 89%", "motion": "stretches C–C symmetrically"}, {"frequency_cm-1": 1146, "symmetry": "B3u (∥ a)", "relative_intensity": 0, "raman_active": false, "kinetic_energy": "C 88%", "motion": "stretches C–C symmetrically"}, {"frequency_cm-1": 1291, "symmetry": "B2u (∥ b)", "relative_intensity": 0, "raman_active": false, "kinetic_energy": "H 78%, C 22%", "motion": "bends C₅H₅ groups"}, {"frequency_cm-1": 1292, "symmetry": "Au", "relative_intensity": null, "raman_active": false, "kinetic_energy": "H 78%, C 22%", "motion": "bends C₅H₅ groups"}, {"frequency_cm-1": 1295, "symmetry": "B3g", "relative_intensity": null, "raman_active": true, "kinetic_energy": "H 78%, C 22%", "motion": "bends C₅H₅ groups"}, {"frequency_cm-1": 1296, "symmetry": "B1g", "relative_intensity": null, "raman_active": true, "kinetic_energy": "H 78%, C 22%", "motion": "bends C₅H₅ groups"}, {"frequency_cm-1": 1381, "symmetry": "B1u (∥ c)", "relative_intensity": 0, "raman_active": false, "kinetic_energy": "C 85%", "motion": "stretches C–C antisymmetrically"}, {"frequency_cm-1": 1381, "symmetry": "Ag", "relative_intensity": null, "raman_active": true, "kinetic_energy": "C 85%", "motion": "stretches C–C antisymmetrically"}, {"frequency_cm-1": 1383, "symmetry": "B3g", "relative_intensity": null, "raman_active": true, "kinetic_energy": "C 88%", "motion": "stretches C–C antisymmetrically"}, {"frequency_cm-1": 1384, "symmetry": "B1g", "relative_intensity": null, "raman_active": true, "kinetic_energy": "C 88%", "motion": "stretches C–C antisymmetrically"}, {"frequency_cm-1": 1384, "symmetry": "B2g", "relative_intensity": null, "raman_active": true, "kinetic_energy": "C 84%, H 16%", "motion": "stretches C–C antisymmetrically"}, {"frequency_cm-1": 1384, "symmetry": "B3u (∥ a)", "relative_intensity": 0, "raman_active": false, "kinetic_energy": "C 85%, H 15%", "motion": "stretches C–C antisymmetrically"}, {"frequency_cm-1": 1385, "symmetry": "B2u (∥ b)", "relative_intensity": 0, "raman_active": false, "kinetic_energy": "C 88%", "motion": "stretches C–C antisymmetrically"}, {"frequency_cm-1": 1385, "symmetry": "Au", "relative_intensity": null, "raman_active": false, "kinetic_energy": "C 88%", "motion": "stretches C–C antisymmetrically"}, {"frequency_cm-1": 1464, "symmetry": "Ag", "relative_intensity": null, "raman_active": true, "kinetic_energy": "C 64%, H 36%", "motion": "stretches C–C"}, {"frequency_cm-1": 1464, "symmetry": "Au", "relative_intensity": null, "raman_active": false, "kinetic_energy": "C 64%, H 36%", "motion": "stretches C–C"}, {"frequency_cm-1": 1465, "symmetry": "B2g", "relative_intensity": null, "raman_active": true, "kinetic_energy": "C 64%, H 36%", "motion": "stretches C–C"}, {"frequency_cm-1": 1465, "symmetry": "B3u (∥ a)", "relative_intensity": 0, "raman_active": false, "kinetic_energy": "C 65%, H 35%", "motion": "stretches C–C"}, {"frequency_cm-1": 1465, "symmetry": "B2u (∥ b)", "relative_intensity": 0, "raman_active": false, "kinetic_energy": "C 64%, H 36%", "motion": "stretches C–C"}, {"frequency_cm-1": 1465, "symmetry": "B1u (∥ c)", "relative_intensity": 0, "raman_active": false, "kinetic_energy": "C 64%, H 36%", "motion": "stretches C–C"}, {"frequency_cm-1": 1466, "symmetry": "B1g", "relative_intensity": null, "raman_active": true, "kinetic_energy": "C 64%, H 36%", "motion": "stretches C–C"}, {"frequency_cm-1": 1468, "symmetry": "B3g", "relative_intensity": null, "raman_active": true, "kinetic_energy": "C 64%, H 36%", "motion": "stretches C–C"}, {"frequency_cm-1": 3150, "symmetry": "B1g", "relative_intensity": null, "raman_active": true, "kinetic_energy": "H 92%", "motion": "stretches C–H"}, {"frequency_cm-1": 3150, "symmetry": "Au", "relative_intensity": null, "raman_active": false, "kinetic_energy": "H 92%", "motion": "stretches C–H"}, {"frequency_cm-1": 3153, "symmetry": "B3g", "relative_intensity": null, "raman_active": true, "kinetic_energy": "H 92%", "motion": "stretches C–H"}, {"frequency_cm-1": 3153, "symmetry": "B2u (∥ b)", "relative_intensity": 2, "raman_active": false, "kinetic_energy": "H 92%", "motion": "stretches C–H"}, {"frequency_cm-1": 3161, "symmetry": "B1u (∥ c)", "relative_intensity": 3, "raman_active": false, "kinetic_energy": "H 92%", "motion": "stretches C–H"}, {"frequency_cm-1": 3162, "symmetry": "Ag", "relative_intensity": null, "raman_active": true, "kinetic_energy": "H 92%", "motion": "stretches C–H"}, {"frequency_cm-1": 3164, "symmetry": "B3u (∥ a)", "relative_intensity": 0, "raman_active": false, "kinetic_energy": "H 92%", "motion": "stretches C–H"}, {"frequency_cm-1": 3165, "symmetry": "B2g", "relative_intensity": null, "raman_active": true, "kinetic_energy": "H 92%", "motion": "stretches C–H"}, {"frequency_cm-1": 3173, "symmetry": "B2u (∥ b)", "relative_intensity": 17, "raman_active": false, "kinetic_energy": "H 91%", "motion": "stretches C–H"}, {"frequency_cm-1": 3175, "symmetry": "Au", "relative_intensity": null, "raman_active": false, "kinetic_energy": "H 91%", "motion": "stretches C–H"}, {"frequency_cm-1": 3175, "symmetry": "B3g", "relative_intensity": null, "raman_active": true, "kinetic_energy": "H 91%", "motion": "stretches C–H"}, {"frequency_cm-1": 3177, "symmetry": "B1g", "relative_intensity": null, "raman_active": true, "kinetic_energy": "H 91%", "motion": "stretches C–H"}, {"frequency_cm-1": 3178, "symmetry": "B3u (∥ a)", "relative_intensity": 2, "raman_active": false, "kinetic_energy": "H 91%", "motion": "stretches C–H"}, {"frequency_cm-1": 3178, "symmetry": "B2g", "relative_intensity": null, "raman_active": true, "kinetic_energy": "H 91%", "motion": "stretches C–H"}, {"frequency_cm-1": 3179, "symmetry": "B1u (∥ c)", "relative_intensity": 6, "raman_active": false, "kinetic_energy": "H 91%", "motion": "stretches C–H"}, {"frequency_cm-1": 3180, "symmetry": "Ag", "relative_intensity": null, "raman_active": true, "kinetic_energy": "H 91%", "motion": "stretches C–H"}, {"frequency_cm-1": 3214, "symmetry": "B2g", "relative_intensity": null, "raman_active": true, "kinetic_energy": "H 91%", "motion": "stretches C–H"}, {"frequency_cm-1": 3214, "symmetry": "Ag", "relative_intensity": null, "raman_active": true, "kinetic_energy": "H 91%", "motion": "stretches C–H"}, {"frequency_cm-1": 3215, "symmetry": "B3u (∥ a)", "relative_intensity": 1, "raman_active": false, "kinetic_energy": "H 91%", "motion": "stretches C–H"}, {"frequency_cm-1": 3215, "symmetry": "B1u (∥ c)", "relative_intensity": 0, "raman_active": false, "kinetic_energy": "H 91%", "motion": "stretches C–H"}]}, "structure": {"cell": {"a": 11.371, "b": 8.57, "c": 5.498}, "sites": [["Cs", "4c", 0.138, 0.25, 0.0188], ["C", "4c", 0.4265, 0.25, 0.0635], ["C", "8d", 0.1026, 0.6165, 0.7011], ["C", "8d", 0.1498, 0.6675, 0.9252], ["H", "4c", 0.4588, 0.25, 0.8786], ["H", "8d", 0.0904, 0.4975, 0.6394], ["H", "8d", 0.1796, 0.5954, 0.075]], "relaxed_in": "r²SCAN+rVV10", "starting_structure": "a measured one from the Crystallography Open Database"}, "ground_state": {"method": "r²SCAN+rVV10", "program": "dft", "energy_above_hull_meV_per_atom": 49, "magnetic_order": "none"}, "notes_on_the_results": {"notes": ["The Born charges, as means over directions and each element's atoms, are 1.31 for Cs, −0.33 for C and 0.07 for H. A line's dipole needn't follow from the mean Born charges, since their principal values run from 1.06 to 1.72 for Cs, from −0.69 to 0.06 for C and from −0.22 to 0.30 for H.", "The remaining notes are on the crystal's structure and ground state.", "Its volume ends 7% smaller than in the measured structure from which it began. The calculation leaves out thermal and zero-point expansion."]}, "run_times": {"this_property": ["r²SCAN+rVV10 finite-difference Γ-point phonons with their ground state (44 atoms, 24 k-points): 4.1 min on 16 vCPUs (Intel Xeon).", "r²SCAN DFPT permittivity and Born charges with their ground state (44 atoms, 24 k-points, further k-points of its own for the field's response): 18 s on 16 vCPUs (AMD EPYC).", "Together these used 70 vCPU-minutes."]}}